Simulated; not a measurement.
{"formula": "Mn3Cr(PO4)6", "space_group": "R3", "property": "a calculation that gave no result", "of": {"calculation": "a fit to the energies of spin orders", "settings": {"transition": "Curie"}}, "method": {"name": "a fit to the energies of spin orders, for the crystal as relaxed in r²SCAN+U (U = 1.7 eV on Mn and 1 eV on Cr)", "program": "The DFT code for the ground state"}, "notes": ["The remaining notes are on the crystal's structure and ground state.", "In our tests on oxides, the gap in r²SCAN with a U missed measured ones by 0.5 eV on average, and was about as often too wide as too narrow.", "r²SCAN+U can choose the wrong magnetic order, or give one to a crystal that really has none."], "caution": "Some of these results are doubtful; see the notes after them.", "structure": {"cell": {"a": 8.092, "c": 21.354}, "sites": [["Mn", "3a", 0, 0, 0], ["Mn", "3a", 0, 0, 0.2152], ["Mn", "3a", 0, 0, 0.5082], ["Cr", "3a", 0, 0, 0.7213], ["P", "9b", 0.0021, 0.2859, 0.6091], ["P", "9b", 0.0004, 0.7215, 0.1116], ["O", "9b", -0.0175, 0.8114, 0.7704], ["O", "9b", 0.0927, 0.2235, 0.265], ["O", "9b", 0.0858, 0.2179, 0.5573], ["O", "9b", -0.0002, 0.8088, 0.0488], ["O", "9b", 0.1473, 0.4819, 0.3381], ["O", "9b", 0.202, 0.7528, 0.8309], ["O", "9b", 0.1984, 0.7521, 0.1234], ["O", "9b", 0.135, 0.4998, 0.6151]], "relaxed_in": "r²SCAN+U (U = 1.7 eV on Mn and 1 eV on Cr)", "starting_structure": "a calculated one from the Materials Project"}, "ground_state": {"method": "r²SCAN+U", "program": "dft", "energy_above_hull_meV_per_atom": 69, "magnetic_order": "ferromagnetic", "kind_of_order_is_decided_in_this_method": false}, "notes_on_the_results": {"notes": ["Those differ slightly, which adds to the error of any difference between the runs, and can by itself fail a check.", "The calculation in r²SCAN+U (U = 1.7 eV on Mn and 1 eV on Cr) gave no ordering temperature. The couplings were to be fitted to the energies of collinear orders. 12 runs were made, in cells of up to 68 atoms, of which 7 are left out, for moments that changed their sizes or directions. The k-meshes have 32 to 64 points. That leaves too few to fix the couplings, so there are no values. Spins that turn over or change size with their order don't follow a Heisenberg model.", "The remaining notes are on the crystal's structure and ground state.", "The crystal's relaxation moved far from the starting structure.", "The magnetic order is undecided, since the lowest states are too close to rank with confidence."]}, "run_times": {"this_calculation": ["r²SCAN+U single point, 6 runs (spin-polarised): from 75 s (34 atoms, 4×4×4 k-mesh) to 6.3 min (68 atoms, 32 k-points) on 16 vCPUs, summing to 26 min.", "r²SCAN+U single point, 6 runs (spin-polarised): from 16 s to 30 s (both of those: 34 atoms, 4×4×4 k-mesh) on 16 vCPUs (AMD EPYC), summing to 2.3 min.", "Together these used 7.6 vCPU-hours."]}}